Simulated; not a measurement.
{"formula": "NiIrTe4", "space_group": "P2/m", "property": "orbital make-up of the electronic states", "method": {"name": "r²SCAN+rVV10, with Löwdin's projections of the states", "program": "our DFT code", "known_error": "In our tests on 61 crystals, our DFT code and VASP agreed within 0.05 eV on a centre and 1 point on a share nine times in ten, but another choice of orbitals often changes a share by 10 to 60% of itself, and typically moves a centre by 0.1 eV, or by 0.3 for an early metal's d and 0.7 for a metal's p."}, "notes": ["Our DFT code projects the states on free atoms' orbitals, made orthogonal by Löwdin's method, and our own script averages over energy, so counts and shares are approximate.", "A shell's centre is the mean energy of the middle 80% of its filled states, over all its element's atoms, and its marks are the means around their 10% and 90% points. Its count includes its share of the bonds, so a formally empty shell has one too.", "Energies are from the Fermi level, and states are counted down to −12 eV, or −17 for Te 5s and Te 5p. A shell may have gaps between its marks, so its centre is a mean and needn't be a level. Weight in a distant band can pull a mark far out, and the centre too.", "Densities of states are of both spins, and are converged to about 5%, except beside narrow peaks and in dips. Those at the Fermi level are averaged over about 0.1 eV, so beside a steep edge they take in its tail.", "The rest of the states lies in shells that aren't named, such as most elements' outer s, or in no orbital, as between the atoms. Most metals' empty p shells aren't projected on, so their neighbours' counts and shares take in part of that weight.", "These states are calculated without spin–orbit coupling, which would split Ir 5d and Te 5p."], "values": {"filled_shells": {"Ni 3d": {"electrons_per_atom": 8.8, "centre_eV": -2.36, "lower_mark_eV": -3.8, "upper_mark_eV": -1.4}, "Ir 5d": {"electrons_per_atom": 8.1, "centre_eV": -2.93, "lower_mark_eV": -5.3, "upper_mark_eV": -1.1}, "Te 5s": {"electrons_per_atom": 1.9, "centre_eV": -11.67, "lower_mark_eV": -13.1, "upper_mark_eV": -7.2}, "Te 5p": {"electrons_per_atom": 4.1, "centre_eV": -3.51, "lower_mark_eV": -6.0, "upper_mark_eV": -0.8}}, "states_at_the_fermi_level_per_eV_per_atom": 0.33, "mean_states_per_eV_per_atom_in_ranges_from_the_fermi_level": {"−1.5 to 0 eV": 0.68, "−0.3 to 0 eV": 0.43, "0 to 0.3 eV": 0.31, "0 to 1.5 eV": 0.46}, "shares_at_the_fermi_level_percent": {"Te 5p": 67, "Ni 3d": 14, "Ir 5d": 12, "Te 5s": 2, "the rest": 5}, "states_at_the_fermi_level_per_eV_per_atom_of_its_element": {"Ni 3d": 0.28, "Ir 5d": 0.23, "Te 5s": 0.012, "Te 5p": 0.33}}, "structure": {"cell": {"a": 5.341, "b": 3.94, "c": 6.745, "beta": 90.6}, "sites": [["Ni", "1a", 0, 0, 0], ["Ir", "1f", 0, 0.5, 0.5], ["Te", "2m", 0.2591, 0, 0.3386], ["Te", "2n", 0.235, 0.5, 0.845]], "relaxed_in": "r²SCAN+rVV10", "starting_structure": "a calculated one from the Alexandria database"}, "ground_state": {"method": "r²SCAN+rVV10", "program": "our DFT code", "energy_above_hull_meV_per_atom": 5, "magnetic_order": "none"}, "notes_on_the_results": {"notes": ["Within 1.5 eV of the Fermi level the density of states, per eV and atom and averaged over about 0.1 eV, is highest (0.96) at the lower end of that range. Within 1.5 eV of the Fermi level it is lowest (0.30) at +0.10 eV."]}, "run_times": {"this_property": ["Our DFT code, r²SCAN+rVV10 single point with density of states (6 atoms, 378 k-points, 2,040-point k-mesh for the density of states): 32 s on 16 vCPUs (Intel Xeon)."]}}